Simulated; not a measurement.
{"material": "Ti₂Ga on H-terminated diamond(111)", "family": "contacts to diamond", "design": {"semiconductor": "diamond", "face": "(111)", "contact": "Ti2Ga", "termination": "H"}, "name": "Ti₂Ga on H-terminated diamond(111)", "semiconductor": "diamond", "semiconductor_face": "(111)", "contact": "Ti2Ga", "contact_structure": "relaxed from COD 1522382", "contact_space_group": "P6_3/mmc", "spin": "none, so any magnetic order is left out", "terminating_element": "H", "segregated_element": null, "method": "Periodic cells of alternating semiconductor and contact, each with two interfaces and its own orientation of the contact, which takes the strain. The learned potential PET-MAD chose each cell's endings and arrangement. Our DFT code then relaxed all but the semiconductor's middle in r²SCAN (PAW, 480 eV). A barrier joins r²SCAN's Fermi level to the bulk's HSE06 band edges through the electrostatic potential in that middle, with spin–orbit coupling in the valence edge. It and the interface energy are means of the cell's two interfaces. The interface energy is against the bulk semiconductor and the strained contact, whose strain energy is the learned potential's, at the chemical potentials given, which are in the middle of any range that is left free, and against the pure element for any added atoms. That with no reservoir has each cell at the potentials that favour it least, of those that the two crystals allow. A relaxation has settled once its forces are under 0.12 eV/Å and the next step promises under 0.03 eV, or once they are under 0.35 eV/Å and two steps have gained under 0.03 eV.", "check_against_measurements": {"summary": "This method failed its comparison with measurements on such contacts. Against published hole barriers of 38 contacts on bare or terminated diamond, it was 0.62 eV off (root mean square), and 0.31 eV too high on average. The difference between two contacts or terminations was 0.66 eV off, which ties with the 0.67 eV of predicting none. Compounds and interface energies are unchecked. That comparison came before terminated faces were made to keep their order, and a rerun of most of those cases was no better. The calculated gap is 5.30 eV, against a measured 5.47 (as quoted by Baumann and Nemanich, Journal of Applied Physics 83, 2072, 1998). So these values are this method's, and aren't known to be a real contact's.", "properties": {}}, "notes": ["every interface is clean and at 0 K; the search lets the outer 3 to 4 Å of each crystal mix, which for a reactive metal can take up most or all of the contact, as that may be only 11 Å thick", "the search is short and can miss the lowest arrangement, and the barriers have no image lowering or band bending", "the k-mesh is shifted to leave out the zone's centre, so states at a band's very edge aren't sampled; a negative barrier means that the Fermi level lies in the band, and its size is rough", "VASP supplied the band edges' small steps from the k-mesh to the true extrema, and the spin–orbit shift", "each face has one terminating atom for each of its outer atoms, and the search favoured arrangements that keep that layer on it under the contact"], "caution": "Some of these results are doubtful; see the notes after them.", "electron_barrier_eV": 4.64, "hole_barrier_eV": 0.66, "hse06_band_gap_eV": 5.3, "interface_energy_J_per_m2": 0.82, "interface_energy_with_no_reservoir_J_per_m2": 1.06, "values_are": "means over the cells", "cells_without_a_result": 0, "barrier_standard_error_eV": 0.15, "barrier_standard_error_is": "from these cells' scatter", "chemical_potentials_against_the_elements_eV": {"C": 0.0, "Ti": -0.35, "Ga": -0.69}, "cells": [{"contact_face": "(0001)", "contact_strains_percent": [-3.1, -3.1], "area_angstrom2": 32.9, "formula": "C132H12Ga12Ti22", "electron_barrier_eV": 4.78, "hole_barrier_eV": 0.51, "interface_energy_J_per_m2": 0.81, "k_mesh": [6, 4, 1], "largest_force_eV_per_angstrom": 0.249, "relaxation_settled": true, "thickest_mixed_layer_angstrom": 0.0, "contact_atoms": 34, "contact_atoms_over_3.6_angstrom_from_the_semiconductors": 34, "structure_from_the_learned_potential": {"lattice_angstrom": [[0.0, 4.361, 0.0], [-7.553, 0.0, 0.0], [-0.443, -0.473, 44.304]], "species": ["Ga", "Ga", "Ti", "Ti", "Ti", "Ti", "Ti", "Ti", "Ga", "Ga", "H", "H", "H", "H", "H", "H", "C", "C", "C", "C", "C", "C", "C", "C", "C", "C", "C", "C", "C", "C", "C", "C", "C", "C", "C", "C", "C", "C", "C", "C", "C", "C", "C", "C", "C", "C", "C", "C", "C", "C", "C", "C", "C", "C", "C", "C", "C", "C", "C", "C", "C", "C", "C", "C", "C", "C", "C", "C", "C", "C", "C", "C", "C", "C", "C", "C", "C", "C", "C", "C", "C", "C", "C", "C", "C", "C", "C", "C", "C", "C", "C", "C", "C", "C", "C", "C", "C", "C", "C", "C", "C", "C", "C", "C", "C", "C", "C", "C", "C", "C", "C", "C", "C", "C", "C", "C", "C", "C", "C", "C", "C", "C", "C", "C", "C", "C", "C", "C", "C", "C", "C", "C", "C", "C", "C", "C", "C", "C", "C", "C", "C", "C", "C", "C", "C", "C", "C", "C", "H", "H", "H", "H", "H", "H", "Ga", "Ga", "Ti", "Ti", "Ti", "Ti", "Ti", "Ti", "Ga", "Ga", "Ti", "Ti", "Ga", "Ga", "Ti", "Ti", "Ti", "Ti", "Ga", "Ga", "Ti", "Ti", "Ti", "Ti"], "cartesian_positions_angstrom": [[-2.631, 3.036, -18.211], [-6.407, 0.856, -18.211], [-5.15, 3.036, -18.204], [-1.373, 0.855, -18.204], [-0.112, 3.035, -16.794], [-3.889, 0.855, -16.794], [-2.629, 3.031, -15.536], [-6.406, 0.851, -15.536], [-5.148, 3.031, -15.472], [-1.372, 0.851, -15.472], [-5.035, 0.004, -11.607], [-6.296, 2.179, -11.602], [-1.256, 2.18, -11.606], [-0.01, 0.003, -11.598], [-3.783, 2.183, -11.606], [-2.521, 4.355, -11.601], [-5.036, 0.004, -10.507], [-6.292, 2.18, -10.503], [-7.557, 0.004, -10.498], [-3.781, 2.18, -10.506], [-1.259, 2.182, -10.506], [-2.518, 4.36, -10.501], [-5.035, 2.912, -10.018], [-3.776, 0.727, -10.018], [-2.52, 2.905, -10.019], [0.001, 2.908, -10.022], [-1.262, 0.731, -10.014], [-6.294, 0.727, -10.014], [-5.038, 2.903, -8.474], [-2.522, 2.91, -8.474], [-3.774, 0.729, -8.475], [-6.299, 0.73, -8.47], [-7.552, 2.91, -8.477], [-1.259, 0.726, -8.47], [-1.26, 3.631, -7.957], [-3.782, 3.636, -7.962], [-7.556, 1.458, -7.957], [-2.517, 1.457, -7.958], [-6.293, 3.636, -7.96], [-5.035, 1.45, -7.959], [-1.26, 3.633, -6.416], [-5.035, 1.456, -6.418], [-6.298, 3.636, -6.419], [-2.519, 1.454, -6.416], [-7.554, 1.454, -6.415], [-3.776, 3.636, -6.421], [-5.037, 0.001, -5.911], [-2.518, 4.361, -5.904], [-7.556, 0.0, -5.904], [-3.777, 2.183, -5.905], [-6.294, 2.182, -5.907], [-1.261, 2.18, -5.905], [-5.036, 0.004, -4.371], [-3.778, 2.182, -4.366], [-6.295, 2.183, -4.368], [-0.002, 0.001, -4.366], [-2.516, 0.0, -4.366], [-1.26, 2.182, -4.367], [-3.775, 0.727, -3.854], [-5.037, 2.911, -3.855], [-1.259, 0.729, -3.852], [-2.518, 2.907, -3.853], [-6.295, 0.729, -3.854], [-7.555, 2.908, -3.854], [-3.777, 0.727, -2.313], [-5.036, 2.907, -2.313], [-1.259, 0.727, -2.313], [-2.518, 2.907, -2.313], [-6.294, 0.727, -2.313], [-7.553, 2.907, -2.313], [-2.518, 1.454, -1.799], [-3.777, 3.634, -1.799], [0.0, 1.454, -1.799], [-1.259, 3.634, -1.799], [-5.036, 1.454, -1.799], [-6.294, 3.634, -1.799], [-2.518, 1.454, -0.257], [-3.777, 3.634, -0.257], [0.0, 1.454, -0.257], [-1.259, 3.634, -0.257], [-5.036, 1.454, -0.257], [-6.294, 3.634, -0.257], [-1.259, 2.18, 0.257], [-2.518, 4.361, 0.257], [-6.294, 2.18, 0.257], [0.0, 4.361, 0.257], [-3.777, 2.18, 0.257], [-5.036, 4.361, 0.257], [-1.259, 2.18, 1.799], [-2.518, 4.361, 1.799], [-6.294, 2.18, 1.799], [0.0, 4.361, 1.799], [-3.777, 2.18, 1.799], [-5.036, 4.361, 1.799], [0.0, 2.907, 2.313], [-1.259, 0.727, 2.313], [-5.036, 2.907, 2.313], [-6.294, 0.727, 2.313], [-2.518, 2.907, 2.313], [-3.777, 0.727, 2.313], [0.002, 2.908, 3.854], [-1.258, 0.726, 3.854], [-5.033, 2.905, 3.853], [-6.293, 0.725, 3.853], [-2.516, 2.906, 3.854], [-3.775, 0.724, 3.852], [-1.257, 3.633, 4.365], [-6.29, 3.633, 4.365], [0.002, 1.453, 4.366], [-3.775, 3.632, 4.366], [-2.518, 1.452, 4.367], [-5.034, 1.452, 4.364], [-7.552, 1.449, 5.907], [-1.262, 3.63, 5.905], [-6.292, 3.633, 5.904], [-2.52, 1.454, 5.906], [-5.034, 1.452, 5.903], [-3.776, 3.634, 5.903], [-6.292, 2.179, 6.417], [-1.259, 2.176, 6.417], [-5.034, 4.36, 6.416], [-0.001, -0.006, 6.418], [-2.519, 4.361, 6.416], [-3.778, 2.182, 6.415], [-5.037, 4.358, 7.957], [-7.554, 4.362, 7.961], [-2.526, 4.362, 7.957], [-6.295, 2.181, 7.959], [-1.26, 2.177, 7.958], [-3.775, 2.183, 7.955], [-1.264, 0.722, 8.471], [-5.034, 2.905, 8.473], [-0.002, 2.906, 8.47], [-3.782, 0.731, 8.47], [-6.293, 0.727, 8.471], [-2.517, 2.909, 8.471], [-1.258, 0.727, 10.015], [-2.518, 2.905, 10.015], [-5.036, 2.906, 10.017], [-3.775, 0.724, 10.015], [-6.295, 0.726, 10.015], [-7.553, 2.905, 10.014], [-1.259, 3.634, 10.5], [0.0, 1.452, 10.503], [-3.776, 3.632, 10.505], [-2.517, 1.451, 10.503], [-6.296, 3.634, 10.505], [-5.035, 1.45, 10.499], [-1.263, 3.635, 11.601], [-0.002, 1.458, 11.603], [-6.293, 3.644, 11.605], [-3.773, 3.621, 11.606], [-2.519, 1.444, 11.603], [-5.034, 1.452, 11.6], [-6.858, 0.375, 15.061], [-3.081, 2.556, 15.061], [-1.821, 0.376, 15.138], [-5.598, 2.556, 15.138], [-4.339, 0.376, 16.403], [-0.563, 2.557, 16.403], [-6.857, 0.377, 17.808], [-3.08, 2.558, 17.809], [-1.819, 0.377, 17.814], [-5.596, 2.558, 17.814], [-0.56, 2.558, 19.198], [-4.336, 0.378, 19.198], [-6.853, 0.381, 20.573], [-3.077, 2.561, 20.573], [-1.819, 0.38, 20.563], [-5.596, 2.561, 20.563], [-0.559, 2.56, 21.954], [-4.336, 0.379, 21.954], [-1.817, 0.38, 23.335], [-5.593, 2.56, 23.335], [-6.854, 0.379, 23.347], [-3.078, 2.56, 23.347], [-0.557, 2.56, 24.71], [-4.334, 0.38, 24.71]]}, "structure_relaxed_in_r2scan": {"lattice_angstrom": [[0.0, 4.361, 0.0], [-7.553, 0.0, 0.0], [-0.454, -0.475, 44.161]], "species": ["Ga", "Ga", "Ti", "Ti", "Ti", "Ti", "Ti", "Ti", "Ga", "Ga", "H", "H", "H", "H", "H", "H", "C", "C", "C", "C", "C", "C", "C", "C", "C", "C", "C", "C", "C", "C", "C", "C", "C", "C", "C", "C", "C", "C", "C", "C", "C", "C", "C", "C", "C", "C", "C", "C", "C", "C", "C", "C", "C", "C", "C", "C", "C", "C", "C", "C", "C", "C", "C", "C", "C", "C", "C", "C", "C", "C", "C", "C", "C", "C", "C", "C", "C", "C", "C", "C", "C", "C", "C", "C", "C", "C", "C", "C", "C", "C", "C", "C", "C", "C", "C", "C", "C", "C", "C", "C", "C", "C", "C", "C", "C", "C", "C", "C", "C", "C", "C", "C", "C", "C", "C", "C", "C", "C", "C", "C", "C", "C", "C", "C", "C", "C", "C", "C", "C", "C", "C", "C", "C", "C", "C", "C", "C", "C", "C", "C", "C", "C", "C", "C", "C", "C", "C", "C", "H", "H", "H", "H", "H", "H", "Ga", "Ga", "Ti", "Ti", "Ti", "Ti", "Ti", "Ti", "Ga", "Ga", "Ti", "Ti", "Ga", "Ga", "Ti", "Ti", "Ti", "Ti", "Ga", "Ga", "Ti", "Ti", "Ti", "Ti"], "cartesian_positions_angstrom": [[-2.625, 3.033, -18.091], [-6.402, 0.852, -18.091], [-5.145, 3.033, -18.061], [-1.369, 0.852, -18.061], [-0.113, 3.033, -16.692], [-3.89, 0.852, -16.692], [-2.624, 3.033, -15.362], [-6.401, 0.853, -15.362], [-5.145, 3.033, -15.363], [-1.369, 0.853, -15.363], [-5.034, -0.003, -11.622], [-6.291, 2.182, -11.621], [-1.257, 2.185, -11.627], [-0.002, 0.003, -11.619], [-3.779, 2.18, -11.619], [-2.522, 4.363, -11.621], [-5.034, 0.001, -10.519], [-6.292, 2.181, -10.517], [-7.555, 0.002, -10.516], [-3.776, 2.182, -10.515], [-1.256, 2.185, -10.524], [-2.518, 4.362, -10.517], [-5.034, 2.91, -10.032], [-3.776, 0.728, -10.031], [-2.515, 2.908, -10.034], [0.003, 2.908, -10.032], [-1.26, 0.733, -10.034], [-6.293, 0.727, -10.033], [-5.035, 2.908, -8.483], [-2.518, 2.912, -8.484], [-3.775, 0.728, -8.481], [-6.292, 0.729, -8.483], [-7.552, 2.91, -8.483], [-1.258, 0.73, -8.486], [-1.258, 3.637, -7.968], [-3.778, 3.635, -7.969], [-7.552, 1.456, -7.97], [-2.516, 1.458, -7.971], [-6.293, 3.636, -7.97], [-5.034, 1.456, -7.969], [-1.26, 3.634, -6.426], [-5.034, 1.457, -6.427], [-6.296, 3.635, -6.427], [-2.516, 1.455, -6.428], [-7.551, 1.454, -6.427], [-3.778, 3.635, -6.426], [-5.037, 0.003, -5.915], [-2.518, 4.363, -5.913], [-7.554, 0.002, -5.912], [-3.775, 2.18, -5.914], [-6.293, 2.181, -5.913], [-1.256, 2.18, -5.915], [-5.035, 0.002, -4.373], [-3.777, 2.181, -4.372], [-6.293, 2.181, -4.371], [-0.0, 0.001, -4.37], [-2.517, 0.002, -4.371], [-1.26, 2.181, -4.373], [-3.776, 0.728, -3.856], [-5.035, 2.91, -3.856], [-1.259, 0.728, -3.854], [-2.518, 2.908, -3.856], [-6.294, 0.728, -3.856], [-7.553, 2.907, -3.856], [-3.777, 0.727, -2.313], [-5.036, 2.907, -2.313], [-1.259, 0.727, -2.313], [-2.518, 2.907, -2.313], [-6.294, 0.727, -2.313], [-7.553, 2.907, -2.313], [-2.518, 1.454, -1.799], [-3.777, 3.634, -1.799], [0.0, 1.454, -1.799], [-1.259, 3.634, -1.799], [-5.036, 1.454, -1.799], [-6.294, 3.634, -1.799], [-2.518, 1.454, -0.257], [-3.777, 3.634, -0.257], [0.0, 1.454, -0.257], [-1.259, 3.634, -0.257], [-5.036, 1.454, -0.257], [-6.294, 3.634, -0.257], [-1.259, 2.18, 0.257], [-2.518, 4.361, 0.257], [-6.294, 2.18, 0.257], [0.0, 4.361, 0.257], [-3.777, 2.18, 0.257], [-5.036, 4.361, 0.257], [-1.259, 2.18, 1.799], [-2.518, 4.361, 1.799], [-6.294, 2.18, 1.799], [0.0, 4.361, 1.799], [-3.777, 2.18, 1.799], [-5.036, 4.361, 1.799], [0.0, 2.907, 2.313], [-1.259, 0.727, 2.313], [-5.036, 2.907, 2.313], [-6.294, 0.727, 2.313], [-2.518, 2.907, 2.313], [-3.777, 0.727, 2.313], [0.0, 2.909, 3.853], [-1.259, 0.729, 3.855], [-5.035, 2.909, 3.855], [-6.294, 0.728, 3.857], [-2.516, 2.908, 3.857], [-3.777, 0.726, 3.856], [-1.256, 3.636, 4.37], [-6.295, 3.634, 4.37], [-0.0, 1.456, 4.371], [-3.776, 3.633, 4.37], [-2.518, 1.454, 4.371], [-5.035, 1.456, 4.369], [-7.553, 1.455, 5.914], [-1.259, 3.637, 5.913], [-6.292, 3.637, 5.912], [-2.517, 1.454, 5.912], [-5.035, 1.457, 5.911], [-3.775, 3.637, 5.912], [-6.294, 2.182, 6.427], [-1.259, 2.183, 6.427], [-5.034, 4.364, 6.426], [0.001, 0.001, 6.426], [-2.517, 4.362, 6.426], [-3.775, 2.183, 6.426], [-5.035, 4.364, 7.969], [-7.552, 4.363, 7.969], [-2.518, 4.363, 7.969], [-6.292, 2.186, 7.969], [-1.254, 2.189, 7.97], [-3.773, 2.184, 7.969], [-1.259, 0.732, 8.476], [-5.033, 2.911, 8.478], [0.005, 2.912, 8.485], [-3.777, 0.73, 8.48], [-6.294, 0.732, 8.479], [-2.515, 2.91, 8.483], [-1.257, 0.732, 10.028], [-2.516, 2.911, 10.032], [-5.034, 2.912, 10.028], [-3.776, 0.728, 10.03], [-6.291, 0.731, 10.03], [-7.552, 2.911, 10.033], [-1.258, 3.639, 10.517], [0.002, 1.456, 10.518], [-3.776, 3.636, 10.518], [-2.517, 1.456, 10.516], [-6.292, 3.638, 10.517], [-5.032, 1.459, 10.518], [-1.257, 3.637, 11.622], [0.005, 1.451, 11.622], [-6.296, 3.642, 11.621], [-3.775, 3.637, 11.621], [-2.518, 1.46, 11.62], [-5.033, 1.456, 11.622], [-6.853, 0.377, 15.033], [-3.076, 2.558, 15.033], [-1.821, 0.377, 15.024], [-5.598, 2.558, 15.024], [-4.332, 0.377, 16.359], [-0.556, 2.558, 16.36], [-6.853, 0.377, 17.732], [-3.076, 2.558, 17.732], [-1.82, 0.377, 17.756], [-5.597, 2.558, 17.756], [-0.562, 2.558, 19.123], [-4.339, 0.377, 19.123], [-6.855, 0.378, 20.507], [-3.078, 2.558, 20.507], [-1.821, 0.378, 20.567], [-5.598, 2.558, 20.566], [-0.561, 2.558, 21.917], [-4.338, 0.378, 21.917], [-1.821, 0.378, 23.326], [-5.597, 2.558, 23.326], [-6.854, 0.378, 23.266], [-3.078, 2.558, 23.266], [-0.56, 2.558, 24.708], [-4.337, 0.378, 24.708]]}}, {"contact_face": "(10-11)", "contact_strains_percent": [-3.1, -6.1], "area_angstrom2": 27.4, "formula": "C100H10Ga10Ti17", "electron_barrier_eV": 4.49, "hole_barrier_eV": 0.81, "interface_energy_J_per_m2": 0.83, "k_mesh": [6, 4, 1], "largest_force_eV_per_angstrom": 0.163, "relaxation_settled": true, "thickest_mixed_layer_angstrom": 0.0, "contact_atoms": 27, "contact_atoms_over_3.6_angstrom_from_the_semiconductors": 27, "structure_from_the_learned_potential": {"lattice_angstrom": [[0.0, 4.361, 0.0], [-6.294, -2.18, 0.0], [-2.452, -1.616, 40.591]], "species": ["Ti", "Ti", "Ti", "Ga", "Ti", "Ga", "H", "H", "H", "H", "H", "C", "C", "C", "C", "C", "C", "C", "C", "C", "C", "C", "C", "C", "C", "C", "C", "C", "C", "C", "C", "C", "C", "C", "C", "C", "C", "C", "C", "C", "C", "C", "C", "C", "C", "C", "C", "C", "C", "C", "C", "C", "C", "C", "C", "C", "C", "C", "C", "C", "C", "C", "C", "C", "C", "C", "C", "C", "C", "C", "C", "C", "C", "C", "C", "C", "C", "C", "C", "C", "C", "C", "C", "C", "C", "C", "C", "C", "C", "C", "C", "C", "C", "C", "C", "C", "C", "C", "C", "C", "C", "C", "C", "C", "C", "C", "C", "C", "C", "C", "C", "H", "H", "H", "H", "H", "Ga", "Ti", "Ga", "Ti", "Ti", "Ti", "Ga", "Ti", "Ga", "Ti", "Ti", "Ti", "Ga", "Ti", "Ga", "Ti", "Ti", "Ti", "Ga", "Ti", "Ga"], "cartesian_positions_angstrom": [[-4.337, 0.254, -16.545], [-2.486, 2.433, -16.297], [-0.619, 0.256, -16.142], [-6.399, 0.256, -14.845], [-4.594, 2.436, -14.651], [-2.766, 0.251, -14.504], [-1.261, 2.172, -11.607], [-5.032, 0.01, -11.601], [-0.002, 4.357, -11.602], [-3.762, 2.179, -11.605], [-2.526, 0.001, -11.602], [-1.258, 2.179, -10.505], [-5.036, 0.002, -10.499], [-6.295, 2.178, -10.499], [-3.777, 2.183, -10.5], [-2.518, -0.001, -10.499], [-6.295, 0.726, -10.018], [-5.036, -1.452, -10.02], [-1.258, 0.726, -10.018], [-2.515, 2.905, -10.018], [-3.776, 0.728, -10.017], [-6.297, 0.726, -8.469], [-1.26, 0.726, -8.472], [-5.038, -1.452, -8.472], [-2.519, 2.908, -8.471], [-3.778, 0.727, -8.469], [-1.262, 3.635, -7.957], [-3.778, -0.727, -7.959], [-5.038, 1.455, -7.958], [-6.298, -0.729, -7.957], [-2.518, 1.454, -7.959], [-1.259, 3.634, -6.418], [-3.777, -0.727, -6.42], [-5.036, 1.45, -6.417], [-6.293, -0.728, -6.418], [-2.516, 1.455, -6.419], [-2.518, 0.0, -5.905], [-3.777, 2.18, -5.906], [-6.294, 2.18, -5.907], [-5.035, -0.003, -5.906], [-1.256, 2.18, -5.906], [-3.772, 2.179, -4.364], [-2.515, -0.001, -4.364], [-5.032, -0.002, -4.369], [-6.292, -2.182, -4.367], [-1.257, 2.179, -4.366], [-5.033, -1.455, -3.852], [-2.514, 2.907, -3.851], [-3.775, 0.725, -3.851], [0.004, 2.904, -3.852], [-1.256, 0.725, -3.851], [-5.036, -1.454, -2.313], [-2.518, 2.907, -2.313], [-3.777, 0.727, -2.313], [0.0, 2.907, -2.313], [-1.259, 0.727, -2.313], [-3.777, -0.727, -1.799], [-1.259, 3.634, -1.799], [-2.518, 1.454, -1.799], [-5.036, 1.454, -1.799], [0.0, 1.454, -1.799], [-3.777, -0.727, -0.257], [-1.259, 3.634, -0.257], [-2.518, 1.454, -0.257], [-5.036, 1.454, -0.257], [0.0, 1.454, -0.257], [-2.518, 0.0, 0.257], [0.0, 4.361, 0.257], [-1.259, 2.18, 0.257], [-3.777, 2.18, 0.257], [-5.036, 0.0, 0.257], [-2.518, 0.0, 1.799], [0.0, 4.361, 1.799], [-1.259, 2.18, 1.799], [-3.777, 2.18, 1.799], [-5.036, 0.0, 1.799], [-1.259, 0.727, 2.313], [-5.036, -1.454, 2.313], [0.0, 2.907, 2.313], [-2.518, 2.907, 2.313], [-3.777, 0.727, 2.313], [-1.257, 0.73, 3.853], [-5.033, -1.45, 3.849], [0.001, 2.912, 3.85], [-2.516, 2.908, 3.851], [-3.774, 0.727, 3.851], [-5.033, 1.457, 4.362], [-3.774, -0.726, 4.361], [-6.292, -0.723, 4.364], [-2.516, 1.454, 4.364], [-1.258, 3.636, 4.363], [-5.04, 1.45, 5.904], [-3.781, -0.731, 5.9], [-0.002, 1.45, 5.905], [-2.52, 1.448, 5.906], [-1.262, 3.629, 5.904], [-5.037, -0.003, 6.42], [-3.779, 2.176, 6.417], [-6.3, -2.184, 6.418], [-1.261, 2.176, 6.421], [-2.521, -0.006, 6.419], [-5.037, 0.001, 7.964], [-3.777, 2.182, 7.963], [-6.296, 2.179, 7.963], [-2.516, -0.001, 7.967], [-1.259, 2.182, 7.967], [-5.037, -1.455, 8.443], [-3.776, 0.728, 8.444], [-2.519, 2.906, 8.451], [0.0, 2.908, 8.455], [-1.258, 0.728, 8.448], [-5.033, -1.456, 9.546], [-3.782, 0.729, 9.549], [-2.521, 2.902, 9.554], [-6.291, 0.731, 9.557], [-1.256, 0.728, 9.551], [-4.895, -1.356, 12.433], [-3.054, 0.825, 12.551], [-1.23, 3.003, 12.748], [-0.744, 0.821, 14.064], [-5.15, 0.821, 14.219], [-3.289, 3.004, 14.448], [-2.708, 0.824, 15.745], [-0.899, 3.003, 15.982], [-5.424, -1.358, 16.121], [-4.779, 0.822, 17.354], [-2.985, 3.001, 17.596], [-1.182, 0.822, 17.831], [-0.521, 3.003, 19.034], [-5.046, -1.359, 19.252], [-3.277, 0.822, 19.474], [-2.614, 3.002, 20.675], [-0.81, 0.819, 20.909], [-5.318, 0.82, 21.156], [-4.663, -1.36, 22.38], [-2.895, 0.82, 22.523], [-1.096, 3.0, 22.769]]}, "structure_relaxed_in_r2scan": {"lattice_angstrom": [[0.0, 4.361, 0.0], [-6.294, -2.18, 0.0], [-2.504, -1.634, 40.467]], "species": ["Ti", "Ti", "Ti", "Ga", "Ti", "Ga", "H", "H", "H", "H", "H", "C", "C", "C", "C", "C", "C", "C", "C", "C", "C", "C", "C", "C", "C", "C", "C", "C", "C", "C", "C", "C", "C", "C", "C", "C", "C", "C", "C", "C", "C", "C", "C", "C", "C", "C", "C", "C", "C", "C", "C", "C", "C", "C", "C", "C", "C", "C", "C", "C", "C", "C", "C", "C", "C", "C", "C", "C", "C", "C", "C", "C", "C", "C", "C", "C", "C", "C", "C", "C", "C", "C", "C", "C", "C", "C", "C", "C", "C", "C", "C", "C", "C", "C", "C", "C", "C", "C", "C", "C", "C", "C", "C", "C", "C", "C", "C", "C", "C", "C", "C", "H", "H", "H", "H", "H", "Ga", "Ti", "Ga", "Ti", "Ti", "Ti", "Ga", "Ti", "Ga", "Ti", "Ti", "Ti", "Ga", "Ti", "Ga", "Ti", "Ti", "Ti", "Ga", "Ti", "Ga"], "cartesian_positions_angstrom": [[-4.344, 0.261, -16.35], [-2.499, 2.445, -16.206], [-0.602, 0.26, -16.093], [-6.509, 0.259, -14.772], [-4.627, 2.448, -14.567], [-2.645, 0.268, -14.467], [-1.257, 2.179, -11.62], [-5.04, 0.007, -11.624], [-0.004, 4.367, -11.622], [-3.772, 2.177, -11.622], [-2.52, -0.0, -11.619], [-1.258, 2.183, -10.518], [-5.039, 0.002, -10.518], [-6.295, 2.182, -10.518], [-3.779, 2.181, -10.512], [-2.517, 0.003, -10.513], [-6.294, 0.73, -10.031], [-5.038, -1.45, -10.032], [-1.257, 0.73, -10.028], [-2.517, 2.908, -10.03], [-3.78, 0.726, -10.029], [-6.295, 0.727, -8.482], [-1.261, 0.729, -8.478], [-5.034, -1.454, -8.479], [-2.518, 2.91, -8.48], [-3.774, 0.73, -8.478], [-1.259, 3.635, -7.968], [-3.775, -0.725, -7.968], [-5.036, 1.452, -7.965], [-6.295, -0.728, -7.967], [-2.518, 1.459, -7.967], [-1.258, 3.637, -6.424], [-3.778, -0.725, -6.424], [-5.037, 1.453, -6.422], [-6.294, -0.729, -6.424], [-2.518, 1.456, -6.424], [-2.519, 0.002, -5.908], [-3.778, 2.181, -5.911], [-6.293, 2.181, -5.909], [-5.037, -0.001, -5.91], [-1.257, 2.182, -5.911], [-3.775, 2.181, -4.367], [-2.518, 0.001, -4.364], [-5.036, 0.0, -4.368], [-6.295, -2.179, -4.368], [-1.262, 2.18, -4.367], [-5.035, -1.454, -3.854], [-2.519, 2.909, -3.851], [-3.778, 0.728, -3.852], [-0.002, 2.908, -3.854], [-1.258, 0.727, -3.851], [-5.036, -1.454, -2.313], [-2.518, 2.907, -2.313], [-3.777, 0.727, -2.313], [0.0, 2.907, -2.313], [-1.259, 0.727, -2.313], [-3.777, -0.727, -1.799], [-1.259, 3.634, -1.799], [-2.518, 1.454, -1.799], [-5.036, 1.454, -1.799], [0.0, 1.454, -1.799], [-3.777, -0.727, -0.257], [-1.259, 3.634, -0.257], [-2.518, 1.454, -0.257], [-5.036, 1.454, -0.257], [0.0, 1.454, -0.257], [-2.518, 0.0, 0.257], [0.0, 4.361, 0.257], [-1.259, 2.18, 0.257], [-3.777, 2.18, 0.257], [-5.036, 0.0, 0.257], [-2.518, 0.0, 1.799], [0.0, 4.361, 1.799], [-1.259, 2.18, 1.799], [-3.777, 2.18, 1.799], [-5.036, 0.0, 1.799], [-1.259, 0.727, 2.313], [-5.036, -1.454, 2.313], [0.0, 2.907, 2.313], [-2.518, 2.907, 2.313], [-3.777, 0.727, 2.313], [-1.26, 0.726, 3.853], [-5.035, -1.454, 3.851], [-0.001, 2.907, 3.85], [-2.518, 2.907, 3.854], [-3.776, 0.726, 3.853], [-5.036, 1.452, 4.366], [-3.777, -0.727, 4.367], [-6.294, -0.727, 4.366], [-2.518, 1.452, 4.366], [-1.258, 3.634, 4.366], [-5.036, 1.452, 5.913], [-3.777, -0.726, 5.912], [-0.0, 1.452, 5.912], [-2.519, 1.453, 5.912], [-1.259, 3.631, 5.912], [-5.036, -0.002, 6.425], [-3.776, 2.181, 6.424], [-6.296, -2.182, 6.424], [-1.26, 2.178, 6.424], [-2.517, -0.001, 6.423], [-5.036, -0.002, 7.973], [-3.776, 2.179, 7.973], [-6.294, 2.179, 7.973], [-2.518, -0.002, 7.974], [-1.26, 2.179, 7.974], [-5.035, -1.456, 8.459], [-3.776, 0.725, 8.458], [-2.519, 2.905, 8.46], [0.0, 2.906, 8.462], [-1.26, 0.725, 8.459], [-5.034, -1.458, 9.565], [-3.78, 0.724, 9.569], [-2.519, 2.906, 9.565], [-6.298, 0.728, 9.565], [-1.254, 0.724, 9.564], [-4.97, -1.356, 12.463], [-2.987, 0.824, 12.561], [-1.103, 3.013, 12.768], [-0.718, 0.833, 14.092], [-5.114, 0.828, 14.208], [-3.27, 3.012, 14.346], [-2.732, 0.831, 15.703], [-0.901, 3.008, 16.009], [-5.391, -1.357, 16.125], [-4.778, 0.825, 17.368], [-2.988, 3.003, 17.565], [-1.204, 0.817, 17.795], [-0.552, 2.999, 18.998], [-5.058, -1.361, 19.236], [-3.27, 0.82, 19.473], [-2.618, 3.002, 20.675], [-0.834, 0.816, 20.906], [-5.339, 0.814, 21.103], [-4.726, -1.365, 22.344], [-2.921, 0.812, 22.46], [-1.091, 2.988, 22.767]]}}], "notes_on_the_results": {"notes": ["at hole barriers under 0.59 eV the Fermi level is inside r²SCAN's own valence band, whose holes may hold the barrier up", "the search could add or remove atoms at the chemical potentials given, as if from a reservoir, and the interface energy includes what that gained; had the two crystals been their only source, with pure elements left over, the same cells would give 1.06 J/m², or less if those elements reacted in turn"]}, "run_times": ["structure search with the learned potential PET-MAD, 2 runs (137 to 178 atoms): 1,050 to 1,396 s each on 16 vCPUs (AMD EPYC).", "r²SCAN relaxation in our DFT code, 2 runs (137 to 178 atoms): 177 to 213 s each on 16 vCPUs (AMD EPYC).", "r²SCAN single point in our DFT code, 2 runs (137 to 178 atoms): 237 to 381 s each on 16 vCPUs (AMD EPYC)."]}